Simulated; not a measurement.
{"formula": "C6H10N18O2", "space_group": "P-1", "property": "Bader charges", "method": {"name": "r²SCAN+rVV10, with Bader's analysis of the density", "program": "our DFT code", "known_error": "In our tests on over 100 crystals, our DFT code's and VASP's mean charges of an element differed by 0.01 e in the median, and by about 0.3 e at most, in perchlorates, where our DFT code's match a calculation with all the electrons."}, "notes": ["Sites are numbered by element in the order of the structure's list, and are given only where an element's atoms differ by 0.05 e or more.", "A Bader charge is not an oxidation state: in a salt it's usually smaller, and in an alloy it also counts how the atoms share the space.", "Our own script averages the atoms' charges, and gives any maximum of the density on a bond between two like atoms of a non-metal or metalloid to those atoms.", "The remaining notes are on the crystal's structure and ground state.", "In a crystal of molecules, the gap in r²SCAN+rVV10 was typically 35 to 45% narrower than by G₀W₀ in our tests."], "values": {"mean_charges_e": {"C": 1.29, "H": 0.5, "O": -0.66, "N": -0.64}, "charges_of_unlike_sites_e": {"C1": 1.11, "C2": 1.76, "C3": 1.01, "H1": 0.51, "H2": 0.56, "H3": 0.53, "H4": 0.45, "H5": 0.47, "N1": -0.88, "N2": -0.93, "N3": -1.33, "N4": -0.7, "N5": -0.15, "N6": -0.12, "N7": -0.21, "N8": -0.69, "N9": -0.71}, "mean_basin_volumes_Å3": {"C": 6.7, "H": 2.5, "O": 15.6, "N": 13.0}}, "structure": {"cell": {"a": 6.33, "b": 7.935, "c": 8.364, "alpha": 65.94, "beta": 66.36, "gamma": 74.83}, "sites": [["C", "2i", 0.0131, 0.0973, 0.4581], ["C", "2i", 0.0695, 0.6014, 0.6625], ["C", "2i", 0.4243, 0.9618, 0.9827], ["H", "2i", 0.0876, 0.3286, 0.8039], ["H", "2i", 0.263, 0.4485, 0.2995], ["H", "2i", 0.3464, 0.4247, 0.7199], ["H", "2i", 0.3924, 0.8526, 0.6213], ["H", "2i", 0.4786, 0.8187, 0.4189], ["O", "2i", 0.3648, 0.672, 0.2406], ["N", "2i", 0.1505, 0.3549, 0.3363], ["N", "2i", 0.1603, 0.7642, 0.5856], ["N", "2i", 0.1822, 0.4366, 0.7187], ["N", "2i", 0.2034, 0.1674, 0.4115], ["N", "2i", 0.2056, 0.7743, 0.0087], ["N", "2i", 0.2095, 0.9222, 0.8611], ["N", "2i", 0.3387, 0.7957, 0.0884], ["N", "2i", 0.3427, 0.0392, 0.8409], ["N", "2i", 0.3903, 0.7671, 0.5587]], "relaxed_in": "r²SCAN+rVV10", "starting_structure": "a measured one from the Crystallography Open Database"}, "ground_state": {"method": "r²SCAN+rVV10", "program": "our DFT code", "energy_above_hull_meV_per_atom": 364, "magnetic_order": "none"}, "notes_on_the_results": {"notes": ["The basins leave out 5% of the cell, where the density is under 0.001 electrons per bohr³."]}, "run_times": {"this_property": ["Our DFT code, r²SCAN+rVV10 single point with Bader charges (36 atoms, 120 k-points): 24 s on 16 vCPUs (AMD EPYC)."]}}